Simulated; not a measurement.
{"formula": "TlInGa2F8", "space_group": "P-3m1", "property": "band gap", "method": {"name": "HSE06, without phonons or spin–orbit coupling, but for the values that name the coupling", "program": "dft"}, "notes": ["The change that spin–orbit coupling makes to the gap is from HSE06 made self-consistent with it.", "In our tests on five halides of Tl or Pb, HSE06's gap with the coupling was 0.4 to 1.0 eV narrower than the measured one."], "values": {"band_gap_eV": 4.31, "gap_type": "indirect", "valence_top_at": "K", "conduction_bottom_at": "M", "least_direct_gap_eV": 4.34, "least_direct_gap_at": "M", "band_gap_with_spin_orbit_eV": 4.22, "gap_type_with_spin_orbit": "indirect, but nearly direct", "least_direct_gap_with_spin_orbit_eV": 4.25}, "structure": {"cell": {"a": 6.014, "c": 8.5}, "sites": [["Tl", "1a", 0, 0, 0], ["In", "1b", 0, 0, 0.5], ["Ga", "2d", "1/3", "2/3", 0.1911], ["F", "2d", "1/3", "2/3", 0.9829], ["F", "6i", 0.1724, 0.8276, 0.2614]], "relaxed_in": "r²SCAN", "starting_structure": "a calculated one from the Alexandria database"}, "ground_state": {"method": "r²SCAN", "program": "dft", "energy_above_hull_meV_per_atom": 150, "band_gap_eV": 3.65, "band_gap_with_spin_orbit_eV": 3.56, "magnetic_order": "none"}, "notes_on_the_results": {"notes": ["The remaining notes are on the crystal's structure and ground state.", "The crystal's relaxation began in space group P-3 with 12 atoms in the primitive cell, and ended within 0.03 Å of the higher symmetry of space group P-3m1."], "on_the_method": {"known_error": "In our tests on ten ionic halides to which it gave 4 to 6 eV, HSE06 was 1.1 to 2.6 eV narrower than the measured band gap."}}, "run_times": {"this_property": ["HSE06 single point with band energies, 2 runs (12 atoms, 18 k-points): 8 s (bands at 1 k-point) and 14 s (bands at 2 k-points) on 16 vCPUs (Intel Xeon).", "HSE06+SOC single point with band energies (12 atoms, 18 k-points, bands at 1 k-point): 50 s on 16 vCPUs (Intel Xeon).", "Together these used 19 vCPU-minutes."]}}